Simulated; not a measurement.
{"formula": "ZnMn4S8", "space_group": "F-43m", "property": "optical response and colour of a metal", "method": {"name": "r²SCAN", "program": "dft", "known_error": "In our tests on 21 metals, its reflectance near 633 nm missed the measured one by 4 percentage points in the median, but by 19 to 28 in copper, TiN and AuAl₂, and in an earlier test by 38 in VN."}, "notes": ["The spectrum is that of independent particles, without local fields or spin–orbit coupling. The free electrons' damping isn't calculated, but taken as 0.1 eV. The transitions between bands are smeared by 0.1 eV, and their lifetimes, which would smooth peaks and dips, are left out.", "A reflectance is a flat surface's at normal incidence, and the colour is that of its mirror reflection in daylight. They and ε are means over polarisations. The film is free-standing and has that mean ε, and the sunlight is AM1.5G. The sphere is far smaller than the wavelength, and a value for a range is a mean over photon energy. The dip is the lowest clear local minimum from 390 to 750 nm, and its place is only rough.", "These are the figures of the magnetic order that is given, and can change much with that order. The plasma energy and colour can be far off if the moments are false.", "The lowest plasmon is taken as the first energy at which ε₁ rises through zero with an ε₂ under 2, or under 5 if that zero is sharp. The strongest peak of energy loss can lie far higher. Over 8 eV ε₁ often grazes zero, so the plasmon can be many eV wide, and another zero could have counted. Its energy hasn't been tested against measurement.", "The remaining notes are on the crystal's structure and ground state.", "Without a U, r²SCAN can turn an insulating sulfide or selenide with moments into a metal, as r²SCAN did GaV₄S₈ in our tests, though most such metals had no gap in HSE06 either.", "r²SCAN can give a metal moments that are too large, or that the real one lacks, and can choose the wrong order."], "caution": "The crystal's structure or ground state is in some doubt; see the notes after the results.", "structure": {"cell": {"a": 9.895}, "sites": [["Zn", "4a", 0, 0, 0], ["Mn", "16e", 0.381, 0.381, 0.381], ["S", "16e", 0.1348, 0.1348, 0.1348], ["S", "16e", 0.619, 0.619, 0.619]], "relaxed_in": "r²SCAN", "starting_structure": "a calculated one from the Alexandria database"}, "values": {"unscreened_plasma_energy_of_free_electrons_eV": 2.15, "lowest_plasmon_eV": 20.32, "interband_onset_eV": null, "reflectance_percent": {"450 nm": 35, "550 nm": 32, "633 nm": 32, "650 nm": 32}, "permittivity_at_633_nm": {"ε1": 5.8, "ε2": 7.9}, "dip_in_reflectance": {"wavelength_nm": 650, "reflectance_percent": 32}, "interband_ε2": {"0.5 eV": 34, "0.75 eV": 15, "1 eV": 8.3, "1.25 eV": 4.8, "1.5 eV": 7.3, "2 eV": 7.9, "3 eV": 8.0, "5 eV": 5.7}, "colour_CIELAB": {"L*": 63, "a*": 2, "b*": -4, "C*": 4}, "sunlight_absorbed_by_an_opaque_piece_percent": 64, "daylight_through_a_10_nm_film_percent": 46, "absorption_of_a_small_sphere_in_water_um2_per_um3": {"400 to 700 nm": 16, "700 to 1350 nm": 8.8}, "mean_interband_ε2_from_800_to_2500_nm": 11}, "ground_state": {"method": "r²SCAN", "program": "dft", "energy_above_hull_meV_per_atom": 32, "magnetic_order": "ferromagnetic"}, "notes_on_the_results": {"notes": ["The mean ε₁ first rises through zero at 1.07 eV, but with an ε₂ of 7.7 that is too damped to count as a plasmon. The lowest zero that is sharp, or has little loss, is the plasmon at 20.32 eV.", "Up to 8 eV, the mean ε₂ of the transitions between bands has local peaks of 10 at 2.8 eV and 7.7 at 4.1 eV. It is already over 1 at 0.3 eV, the lowest energy that is looked at, so no onset is given. A clear window, in which it stays under 1 just above the plasmon, is looked for only where the plasmon lies under 5 eV.", "Between 0.5 and 5 eV, a small sphere of it in water absorbs with its most prominent peak at 1.12 eV, where its cross-section for each volume is 13 μm² per μm³ and ε is 0.74 + 6.5i. By 5 eV that cross-section has risen further, to 64. The sphere's plasmon needs ε₁ near −3.5 and a small ε₂.", "The remaining notes are on the crystal's structure and ground state.", "Learned potentials relaxed some other structures of this formula and put them higher, and DFT didn't calculate them, so one may still be lower."]}, "run_times": {"this_property": ["r²SCAN single point with independent-particle optics (13 atoms, 432 k-points, 160 bands, k·p interpolation between the k-points, spin-polarised): 2.4 min on 4 vCPUs (AMD EPYC)."]}}